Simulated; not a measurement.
{"formula": "BaMgCrF7", "space_group": "P2_1/c", "property": "refractive index and optical absorption", "method": {"name": "r²SCAN+U by independent particles, moved to HSE06's gap, without excitons, local fields, phonons or spin–orbit coupling", "program": "dft", "known_error": "We have no test on magnets, and in our tests on 54 other crystals with direct gaps over 1.2 eV, it missed the refractive index measured below the gap by 3% on average."}, "notes": ["In a magnet one shift for all transitions is crude, and those within an ion's own shell, which colour many such crystals, are missing.", "The onsets share the error of HSE06's gap. In our tests on 44 magnetic insulators of 3d metals, HSE06 missed the measured gap, mostly an edge of absorption, by 0.7 eV on average, and was usually too wide.", "Coordinates of k are in the reciprocal axes of the conventional cell.", "The remaining notes are on the crystal's structure and ground state.", "In our tests on five chlorides and bromides, the gap in r²SCAN with a U was up to 1.5 eV too narrow. We have tested no fluoride, whose gap may be several eV too narrow.", "r²SCAN+U can choose the wrong magnetic order, or give one to a crystal that really has none."], "caution": "The crystal's structure or ground state is in some doubt; see the notes after the results.", "structure": {"cell": {"a": 5.516, "b": 9.807, "c": 9.554, "beta": 93.04}, "sites": [["Ba", "4e", 0.2385, 0.1784, 0.0006], ["Mg", "4e", 0.1948, 0.6054, 0.811], ["Cr", "4e", 0.3057, 0.6137, 0.187], ["F", "4e", 0.0267, 0.7123, 0.2495], ["F", "4e", 0.1165, 0.5426, 0.6267], ["F", "4e", 0.1297, 0.047, 0.6312], ["F", "4e", 0.2424, 0.6902, 0.0012], ["F", "4e", 0.3833, 0.5447, 0.3665], ["F", "4e", 0.3906, 0.0503, 0.3736], ["F", "4e", 0.4744, 0.7211, 0.7466]], "relaxed_in": "r²SCAN+U (U = 1 eV on Cr)", "starting_structure": "a calculated one from the Materials Project"}, "values": {"refractive_index_at_long_wavelengths": 1.52, "electronic_permittivity": 2.3, "refractive_index_at_589_nm": 1.53, "refractive_index_at_589_nm_by_polarisation": {"at 32° from a": 1.52, "along b": 1.53, "at 35° from c": 1.53}, "birefringence_at_long_wavelengths": 0.011, "birefringence_at_589_nm": 0.012, "abbe_number": 84, "onset_of_direct_absorption_at_1_per_μm_eV": 6.01, "onset_above_band_gap_eV": 0.13, "onset_of_direct_absorption_at_10_per_μm_eV": 8.64, "direct_absorption_at_589_nm_per_μm": 0, "efficiency_of_an_ideal_solar_cell_0.5_μm_thick_by_direct_absorption_percent": 0.0}, "ground_state": {"method": "r²SCAN+U", "program": "dft", "energy_above_hull_meV_per_atom": 8, "magnetic_order": "ferromagnetic", "kind_of_order_is_decided_in_this_method": false}, "notes_on_the_results": {"notes": ["Every transition is moved up by 1.78 eV, which makes the least direct gap 5.89 eV, as in HSE06. That is also its band gap, to within 0.02 eV.", "The transition across r²SCAN+U's least direct gap, at the zone-boundary point k = (0.5, 0, 0), is forbidden or nearly so: its Kane energy 2|p|²/m is under 0.01 eV. The first transition at that point whose mean Kane energy is 1 eV or more lies 3.00 eV higher.", "Some polarisation reaches 1 per μm at 5.98 eV, and at 6.12 eV all of them do, a spread of 0.14 eV. The first polarisation lies along b and the last along c, 90° apart.", "Up to 13 eV, the mean ε₂, smoothed by 0.1 eV, has peaks of 1.5 at 9.1 eV and 2.3 at 10.1 eV.", "The remaining notes are on the crystal's structure and ground state.", "The magnetic order is undecided, since the lowest states are too close to rank with confidence.", "The gap depends on the order: in r²SCAN+U and on the same k-points, another state, with opposed spins and no net moment, has a gap that is 0.07 eV wider."]}, "run_times": {"this_property": ["HSE06 single point with band energies (40 atoms, 12 k-points, bands at 8 k-points, spin-polarised): 3.9 min on 16 vCPUs (Intel Xeon).", "r²SCAN+U single point with independent-particle optics (40 atoms, 84 k-points, 326 bands, k·p interpolation between the k-points, spin-polarised): 3.0 min on 16 vCPUs (AMD EPYC).", "r²SCAN+U single point with independent-particle optics (40 atoms, 84 k-points, 1 k-point for the optics, 107 empty bands, spin-polarised): 1.8 min on 16 vCPUs (AMD EPYC).", "Together these used 2.3 vCPU-hours."]}}